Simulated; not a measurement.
{"formula": "AgNiTe", "space_group": "F-43m", "property": "relaxed structure and formation energy", "method": {"name": "r²SCAN", "program": "dft", "known_error": "On compounds other than oxides and halides in our tests, it missed measured formation enthalpies by 0.06 eV per atom and volumes by 1.6% on average. Its competing phases and elements may have used any of our builds. Put on one zero, their energies agreed within 0.13 meV per atom in nine of ten, but about one magnetic run in fifty ended in another state."}, "notes": ["A learned potential took the relaxation's first steps, and DFT finished it. No distortion of lower symmetry was looked for, except any that an order of spins or orbitals brings, so the crystal may be unstable against one.", "The values with spin–orbit coupling rest on a further run, with no atom moved. All the others leave it out.", "The hull is built from a list of measured and predicted phases of these elements, in the same method. Most of those were relaxed by a learned potential and then loosely by DFT, which in a few left the potential's cell as it was.", "In our tests the cohesive energies of 22 transition metals missed by 0.4 eV per atom on average, and a compound carries its elements' errors in proportion.", "The states at the Fermi level are averaged over about 0.1 eV.", "The formation energy is relative to fcc Ag, ferromagnetic fcc Ni and trigonal Te.", "Our list of phases has no other structure of this formula, so none was compared."], "structure": {"cell": {"a": 6.103}, "sites": [["Ag", "4a", 0, 0, 0], ["Ni", "4c", 0.25, 0.25, 0.25], ["Te", "4b", 0.5, 0.5, 0.5]], "relaxed_in": "r²SCAN", "before_relaxation": {"source": "a calculated one from the Open Quantum Materials Database", "space_group": "F-43m", "cell": {"a": 6.151}, "sites": [["Ag", "4a", 0, 0, 0], ["Ni", "4c", 0.25, 0.25, 0.25], ["Te", "4b", 0.5, 0.5, 0.5]]}}, "values": {"formation_energy_eV_per_atom": -0.02, "energy_above_hull_meV_per_atom": 111, "cohesive_energy_eV_per_atom": 3.28, "band_gap_eV": 0.0, "states_at_fermi_level_per_eV_per_atom": 0.58, "unenhanced_sommerfeld_coefficient_mJ_per_K2_per_mol_of_atoms": 1.38, "density_g_per_cm3": 8.6, "volume_Å3_per_atom": 18.94, "magnetic_order": "none", "formation_energy_with_spin_orbit_eV_per_atom": -0.012, "band_gap_with_spin_orbit_eV": 0.0, "states_at_fermi_level_with_spin_orbit_per_eV_per_atom": 0.6, "dimensions_of_bonding": 3, "is_polar": false, "nearest_neighbours_Å": {"Ag–Ni": 2.64, "Ni–Te": 2.64}, "neighbours": {"Ag": "4 Ni at 2.64 Å and 6 Te at 3.05 Å", "Ni": "4 Te at 2.64 Å and 4 Ag at 2.64 Å [NiTe₄ tetrahedron]", "Te": "4 Ni at 2.64 Å and 6 Ag at 3.05 Å"}, "lowest_mixture_of_other_formulas": [{"formula": "Ni3Te4", "space_group": "Fd-3m", "share_of_atoms": 0.389, "formation_energy_eV_per_atom": -0.221, "structure_is_by_analogy": true}, {"formula": "Ag", "share_of_atoms": 0.333}, {"formula": "Ni3Te2", "space_group": "R32", "share_of_atoms": 0.278, "formation_energy_eV_per_atom": -0.162, "structure_is_by_analogy": true}], "energy_above_that_mixture_meV_per_atom": 111}, "notes_on_the_results": {"notes": ["Through its 6 Te, Ag shares faces with 4 Ni, edges with 12 Ag, and corners with 6 Ag (Ag–Te–Ag 180°) and 12 Ni. Through its 4 Te, Ni shares faces with 4 Ag, and corners with 12 Ag and 12 Ni (Ni–Te–Ni 109°).", "The Ni₃Te₂ in the mixture lies 14 meV per atom below a measured form, which is in space group P2_1/m (COD 1533591).", "No lower state came from starting with parallel or opposed spins. The first, coarse run had moments, which died in the relaxation."]}, "run_times": {"relaxation_and_ground_state": ["The learned potential PET-OMat, first guess at the structure, which DFT may not use (3 atoms): 6 s on 4 vCPUs (AMD EPYC).", "r²SCAN single point, 7 runs: from 5 s (3 atoms, 6×6×6 k-mesh, spin-polarised) to 17 s (6 atoms, 256 k-points, spin-polarised, light settings) on 4 vCPUs, summing to 59 s.", "r²SCAN relaxation, 3 runs (3 atoms, 4 steps): from 10 s (9×9×9 k-mesh, spin-polarised) to 16 s (16×16×16 k-mesh) on 4 vCPUs, summing to 37 s.", "r²SCAN single point with band energies (3 atoms, 9×9×9 k-mesh, bands at 132 k-points): 6 s on 4 vCPUs (AMD EPYC).", "r²SCAN single point with density of states (3 atoms, 13×13×13 k-mesh): 16 s on 4 vCPUs (Intel Xeon).", "r²SCAN+SOC single point with density of states (3 atoms, 13×13×13 k-mesh): 39 s on 4 vCPUs (Intel Xeon).", "Together these used 11 vCPU-minutes."]}}